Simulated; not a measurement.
{"formula": "ZrCoIrGa", "space_group": "F-43m", "property": "relaxed structure and formation energy", "method": {"name": "r²SCAN", "program": "dft", "known_error": "On magnetic metals in our tests, it missed measured formation enthalpies by 0.08 eV per atom and volumes by 2% on average. Its competing phases and elements may have used any of our builds. Put on one zero, their energies agreed within 0.13 meV per atom in nine of ten, but about one magnetic run in fifty ended in another state."}, "notes": ["A learned potential took the relaxation's first steps, and DFT finished it. No distortion of lower symmetry was looked for, except any that an order of spins or orbitals brings, so the crystal may be unstable against one.", "The values with spin–orbit coupling rest on a further run, with no atom moved and the spins started along c. All the others leave it out.", "The hull is built from a list of measured and predicted phases of these elements, in the same method. Most of those were relaxed by a learned potential and then loosely by DFT, which in a few left the potential's cell as it was.", "In our tests the cohesive energies of 22 transition metals missed by 0.4 eV per atom on average, and a compound carries its elements' errors in proportion.", "The states at the Fermi level are averaged over about 0.1 eV.", "Our list of phases has no other structure of this formula, so none was compared.", "r²SCAN puts the magnetic metals Cr, Fe and Co too low in energy beside many of their compounds, so one that has been made can seem unstable, most of all where that element is among its competing phases. In our tests, the formation energies of CoSb, Co₂P, Zr₂Co, HfCo₂, FeGe, FeSi and Cr₃Si lay about 0.1 to 0.2 eV per atom above measured ones, but those of Pt's alloys with Cr or Fe (CrPt₃, FePt, FePt₃ and Fe₃Pt) lay about as far below.", "r²SCAN can give a metal moments that are too large, or that the real one lacks, and can choose the wrong order."], "structure": {"cell": {"a": 6.229}, "sites": [["Zr", "4a", 0, 0, 0], ["Co", "4c", 0.25, 0.25, 0.25], ["Ir", "4d", 0.75, 0.75, 0.75], ["Ga", "4b", 0.5, 0.5, 0.5]], "relaxed_in": "r²SCAN", "before_relaxation": {"source": "a calculated one from the Open Quantum Materials Database", "space_group": "F-43m", "cell": {"a": 6.265}, "sites": [["Zr", "4a", 0, 0, 0], ["Co", "4c", 0.25, 0.25, 0.25], ["Ir", "4d", 0.75, 0.75, 0.75], ["Ga", "4b", 0.5, 0.5, 0.5]]}}, "values": {"formation_energy_eV_per_atom": -0.664, "energy_above_hull_meV_per_atom": 35, "cohesive_energy_eV_per_atom": 5.76, "band_gap_eV": 0.0, "states_at_fermi_level_per_eV_per_atom": 0.29, "unenhanced_sommerfeld_coefficient_mJ_per_K2_per_mol_of_atoms": 0.69, "density_g_per_cm3": 11.33, "volume_Å3_per_atom": 15.11, "magnetic_order": "antiferromagnetic", "kind_of_order_is_decided_in_this_method": true, "net_moment_μB_per_formula_unit": 0.0, "formation_energy_with_spin_orbit_eV_per_atom": -0.656, "band_gap_with_spin_orbit_eV": 0.0, "states_at_fermi_level_with_spin_orbit_per_eV_per_atom": 0.29, "dimensions_of_bonding": 3, "is_polar": false, "nearest_neighbours_Å": {"Co–Ga": 2.7, "Zr–Co": 2.7, "Zr–Ir": 2.7}, "neighbours": {"Zr": "4 Co at 2.70 Å, 4 Ir at 2.70 Å and 6 Ga at 3.11 Å", "Co": "4 Ga at 2.70 Å, 4 Zr at 2.70 Å and 6 Ir at 3.11 Å", "Ir": "4 Zr at 2.70 Å, 4 Ga at 2.70 Å and 6 Co at 3.11 Å", "Ga": "4 Co at 2.70 Å, 4 Ir at 2.70 Å and 6 Zr at 3.11 Å"}, "lowest_mixture_of_other_formulas": [{"formula": "ZrIrGa", "space_group": "P-62m", "share_of_atoms": 0.75, "formation_energy_eV_per_atom": -0.932, "structure_is_by_analogy": true}, {"formula": "Co", "share_of_atoms": 0.25}], "energy_above_that_mixture_meV_per_atom": 35}, "notes_on_the_results": {"notes": ["The formation energy is relative to ω-Zr (lower in r²SCAN than its usual form), ferromagnetic fcc Co (lower in r²SCAN than its usual form), fcc Ir and α-Ga.", "Its electrons could fill whole bands, but these overlap the next by at least 1.20 eV."]}, "run_times": {"relaxation_and_ground_state": ["The learned potential PET-OMat, first guess at the structure, which DFT may not use (4 atoms): 8 s on 4 vCPUs (AMD EPYC).", "r²SCAN single point, 7 runs: from 6 s (4 atoms, 9×9×9 k-mesh, light settings) to 50 s (8 atoms, 720 k-points, spin-polarised) on 4 vCPUs (Intel Xeon), summing to 2.6 min.", "r²SCAN single point (16 atoms, 256 k-points, spin-polarised, light settings): 31 s on 16 vCPUs (Intel Xeon).", "r²SCAN relaxation (4 atoms, 9×9×9 k-mesh, spin-polarised, 4 steps): 16 s on 4 vCPUs (Intel Xeon).", "r²SCAN relaxation (4 atoms, 15×15×15 k-mesh, spin-polarised, 4 steps): 19 s on 16 vCPUs (Intel Xeon).", "r²SCAN single point with band energies (8 atoms, 720 k-points, bands at 186 k-points, spin-polarised): 42 s on 16 vCPUs (Intel Xeon).", "r²SCAN single point with density of states (8 atoms, 245 k-points, 1,960-point k-mesh for the density of states, spin-polarised): 31 s on 16 vCPUs (Intel Xeon).", "r²SCAN+SOC single point with density of states (8 atoms, 245 k-points, 1,960-point k-mesh for the density of states): 30 s on 16 vCPUs (Intel Xeon).", "Together these used 53 vCPU-minutes."]}}